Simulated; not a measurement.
{"formula": "Zn2FeSbO6", "space_group": "P2_1/m", "property": "orbital make-up of the electronic states", "method": {"name": "r²SCAN+U (U = 2.5 eV on Fe), with Löwdin's projections of the states", "program": "our DFT code", "known_error": "In our tests on eleven compounds of Cr to Ni, VASP's U, which acts on other orbitals than our DFT code's, gave the d states 1 to 9 points more of the valence edge, in one made the lowest empty state another band's, and moved the d states' centre up by up to 0.4 eV and the anion's p down by up to 0.6 in the five where those were compared, while another choice of orbitals often changes a share by 10 to 60% of itself."}, "notes": ["Our DFT code projects the states on free atoms' orbitals, made orthogonal by Löwdin's method, and our own script averages over energy, so counts and shares are approximate.", "A shell's centre is the mean energy of the middle 80% of its filled states, over all its element's atoms, and its marks are the means around their 10% and 90% points. Its count includes its share of the bonds, so a formally empty shell has one too.", "What a shell has below the lowest energy that is counted, as in the 2s bands of N, O and F, is left out, so its count can be short.", "In our tests against measurement (in arXiv:1505.05245 and arXiv:2007.11150), r²SCAN put the d states of Zn and Cd 1.6 to 3.2 eV too high.", "Energies are from the valence-band top, and states are counted down to −12 eV, or −17 for Zn 3d and Sb 5s. A shell may have gaps between its marks, so its centre is a mean and needn't be a level. Weight in a distant band can pull a mark far out, and the centre too.", "The U lowers the filled states of the shell that it acts on and raises the empty ones, so these figures depend on its size.", "The shares of the highest filled and the lowest empty state are means over any states that are degenerate with them. Those within 0.3 eV can differ, since a flatter band nearby can outweigh that state.", "The rest of the states lies in shells that aren't named, such as most elements' outer s, or in no orbital, as between the atoms. At the lowest empty state it is so large that the named shells are a poor description. Most metals' empty p shells aren't projected on, so their neighbours' counts and shares take in part of that weight.", "These states are calculated without spin–orbit coupling, which would split Sb 5p.", "The remaining notes are on the crystal's structure and ground state.", "In our tests on oxides, the gap in r²SCAN with a U missed measured ones by 0.5 eV on average, and was about as often too wide as too narrow.", "r²SCAN+U can choose the wrong magnetic order, or give one to a crystal that really has none."], "caution": "The crystal's structure or ground state is in some doubt; see the notes after the results.", "structure": {"cell": {"a": 5.196, "b": 7.622, "c": 5.257, "beta": 90.25}, "sites": [["Zn", "2e", 0.0113, 0.25, 0.5526], ["Zn", "2e", 0.5214, 0.25, 0.0185], ["Fe", "2a", 0, 0, 0], ["Sb", "2d", 0.5, 0, 0.5], ["O", "2e", 0.6305, 0.25, 0.4215], ["O", "2e", 0.8881, 0.25, 0.9222], ["O", "4f", 0.1794, 0.0668, 0.3268], ["O", "4f", 0.3333, 0.0668, 0.818]], "relaxed_in": "r²SCAN+U (U = 2.5 eV on Fe)", "starting_structure": "a calculated one from the Alexandria database"}, "values": {"filled_shells": {"Zn 3d": {"electrons_per_atom": 9.9, "centre_eV": -4.62, "lower_mark_eV": -5.5, "upper_mark_eV": -2.7}, "Fe 3d": {"electrons_per_atom": 5.6, "centre_eV": -5.65, "lower_mark_eV": -6.8, "upper_mark_eV": -1.7}, "Sb 5s": {"electrons_per_atom": 0.7, "centre_eV": -8.53, "lower_mark_eV": -9.2, "upper_mark_eV": -5.3}, "Sb 5p": {"electrons_per_atom": 1.1, "centre_eV": -5.25, "lower_mark_eV": -6.9, "upper_mark_eV": -2.6}, "O 2p": {"electrons_per_atom": 5.2, "centre_eV": -2.84, "lower_mark_eV": -6.2, "upper_mark_eV": -0.6}}, "shares_within_0.3_eV_of_the_valence_band_top_percent": {"O 2p": 80, "Fe 3d": 13, "Zn 3d": 4, "the rest": 3}, "shares_within_0.3_eV_of_the_conduction_band_bottom_percent": {"Fe 3d": 79, "O 2p": 8, "Sb 5s": 4, "the rest": 7}, "shares_of_the_highest_filled_state_percent": {"O 2p": 81, "Fe 3d": 12, "Zn 3d": 4, "the rest": 3}, "shares_of_the_lowest_empty_state_percent": {"Sb 5s": 18, "O 2p": 14, "Fe 3d": 6, "the rest": 61}}, "ground_state": {"method": "r²SCAN+U", "program": "our DFT code", "energy_above_hull_meV_per_atom": 73, "magnetic_order": "antiferromagnetic"}, "notes_on_the_results": {"notes": ["The remaining notes are on the crystal's structure and ground state.", "Another structure of this formula, one from Alexandria in space group R3, lies 51 meV per atom below the crystal."]}, "run_times": {"this_property": ["Our DFT code, r²SCAN+U single point with density of states (40 atoms, 4×4×4 k-mesh, 8×8×8 k-mesh for the density of states, spin-polarised): 4.4 min on 16 vCPUs (AMD EPYC)."]}}